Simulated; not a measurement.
{"formula": "Ca3(BO3)2", "space_group": "R-3c", "property": "point defect", "of": {"defect": "La on Ca's site"}, "method": {"name": "r²SCAN supercell at one k-point, searched from several starting structures in PBEsol, corrected for its size, and set against HSE06's band edges", "program": "VASP 6.6.1, with our DFT code for the band edges and the permittivity, and pydefect 0.10.1 for the correction"}, "notes": ["Charges from +1 to −3 were calculated, in a supercell of 88 atoms whose images lie 10.7 Å apart. There, at one mean-value k-point, away from Γ, VASP relaxed 21 defect structures with PBEsol, and then, with r²SCAN, the best at each charge that the defect held. A relaxation stops, often at its first step in the second functional, once it is predicted to gain under 4 meV more in the first or 8 meV in the second, and that gain is counted. One that runs out of steps may have up to 50 meV left. The size correction (after Kumagai and Oba) uses a static permittivity of 9.1 to 12.4 by axis.", "Where La has a partly filled d or f shell, its levels are less sure, since r²SCAN misplaces such a shell.", "This La has its usual valence at a charge of +1, so at −1 and −3 the last electrons may be trapped on the host's atoms beside it. Only the nearest neighbours are listed, so longer bonds may be left out. HSE06 often makes so wide a gap too narrow, by a few tenths of an eV or, in the widest, by over 2 eV, so levels may lie further from one edge or both than is given, and one just inside the true gap may be missed. The edges' error also passes into the formation energies of charged states, and of those with a shallow or localised carrier.", "The remaining notes are on the crystal's structure and ground state.", "The gap in r²SCAN is typically 20 to 30% too narrow, by our tests."], "caution": "Some of these results are doubtful; see the notes after them.", "structure": {"cell": {"a": 8.624, "c": 11.773}, "sites": [["Ca", "18e", 0.3586, 0, 0.25], ["B", "12c", 0, 0, 0.1174], ["O", "36f", 0.0129, 0.1663, 0.385]], "relaxed_in": "r²SCAN", "starting_structure": "a measured one from the Crystallography Open Database"}, "values": {"host_band_gap_eV": 6.75, "stable_charges": [1], "further_charges_may_be_stable": true, "transition_levels": [], "formation_energy_with_fermi_level_at_valence_band_top_eV": {"+1": -3.71}, "formation_energy_with_fermi_level_in_mid_gap_eV": -0.33, "growth_for_these_energies": {"favours_the_defect": "most", "chemical_potentials_from_elements_at_0_K_eV": {"La": -2.0, "Ca": -1.66}, "in_equilibrium_with": ["solid LaB₆ from the Materials Project", "solid La₂₆O₂₇(BO₃)₈ from the Materials Project", "solid Ca₃La₃(BO₃)₅ from the Materials Project"]}}, "ground_state": {"method": "r²SCAN", "program": "our DFT code", "energy_above_hull_meV_per_atom": 0, "magnetic_order": "none"}, "notes_on_the_results": {"notes": ["Aligned by the mean electrostatic potential, HSE06's valence-band top lies 0.81 eV below r²SCAN's, and its conduction-band bottom 0.28 eV above r²SCAN's, whose gap is 5.66 eV with the supercell's settings. Unless it is said below, a deep level stays put while those edges move, so its depth changes by that edge's shift.", "At a charge of +1, it has 8 O at 2.38 to 2.62 Å and 2 B at 2.87 Å, where Ca had 8 O at 2.34 to 2.72 Å and 2 B at 2.80 Å. At a charge of −1, it has 8 O at 2.35 to 2.64 Å and 2 B at 2.91 to 2.95 Å, where Ca had 8 O at 2.34 to 2.72 Å and 2 B at 2.80 Å. At a charge of −3, it has 8 O at 2.40 to 2.66 Å and 2 B at 2.98 Å, where Ca had 8 O at 2.34 to 2.72 Å and 2 B at 2.80 Å.", "The following capture's numbers are only for information, and aren't settled, since the energy of one of its two charges isn't. At a charge of −1 the defect can capture a hole from the valence-band top, which frees 4.94 eV. The atoms then move, by 6.5 amu^½ Å in mass-weighted distance, and give 2.09 eV to phonons, so the emission peaks at 2.86 eV. Of that relaxation, 0.36 eV is the correction for the cell's size, mostly for the ions' polarisation beyond it. The motion and its forces are only those within the cell. By the forces that set off that motion, the phonons' mean energy is 95 meV, and so the Huang–Rhys factor is 22. That makes the band 1.05 eV wide at half its height in the cold, and 1.08 eV at 300 K. The two states' parabolas cross 0.98 eV up, which is the classical barrier to capture without light. Any error in HSE06's gap passes into these energies. This capture is at the level (0/−1), 4.94 eV above the valence-band top and 1.81 eV below the conduction-band bottom. That isn't among the levels above, since the state at a charge of 0 misses being stable by 0.46 eV where it comes nearest. In that state, with one unpaired electron and 54% of the atoms' spin on one La, it has 8 O at 2.41 to 2.74 Å and 2 B at 2.92 to 2.99 Å, where Ca had 8 O at 2.34 to 2.72 Å and 2 B at 2.80 Å.", "At a charge of −1, but for the move of the conduction-band bottom to HSE06's, electrons are bound hardly more deeply than in the perfect crystal, if at all, and may lie on the host. So that charge isn't counted. At a charge of −3, but for the move of the conduction-band bottom to HSE06's, electrons are bound hardly more deeply than in the perfect crystal, if at all, and may lie on the host. So that charge isn't counted. Whether a charge more negative than +1 is stable isn't known, since that turns on an energy that this method can't give.", "These numbers aren't settled, and are only for information. With the Fermi level at the valence-band top, the formation energy came out at 2.16 eV at a charge of 0, 7.10 eV at −1, 13.59 eV at −2 and 19.11 eV at −3. Counted from the valence-band top, the runs put the level (+1/−1) at 5.41 eV and the level (−1/−3) at 6.01 eV.", "O₂ is taken as no richer than at 1000 K and 1 bar, and all else is at 0 K. With the Fermi level less than 3.71 eV above the valence-band top its energy is below zero, so it would form until it had pushed the Fermi level back.", "The remaining notes are on the crystal's structure and ground state.", "Learned potentials relaxed some other structures of this formula and put them higher, and DFT didn't calculate them, so one may still be lower."], "on_the_method": {"known_error": "Twenty donors' levels were 0.15 eV from measured ones on average, but the seven deeper than 0.1 eV were 0.4 off and the worst 1.4; formation energies were 0.5 eV off for Schottky and Frenkel pairs, nearly all in halides, and a like calculation of neutral oxygen vacancies was 0.8 eV off."}}, "run_times": {"this_property": ["Our DFT code, r²SCAN single point (22 atoms, 50 k-points): 4 s on 4 vCPUs (AMD EPYC 9R45).", "Our DFT code, HSE06 single point with band energies (22 atoms, 3×3×3 k-mesh, bands at 1 k-point): 49 s on 16 vCPUs (AMD EPYC).", "Our DFT code, r²SCAN single point with band energies (22 atoms, 108 k-points, bands at 4 k-points): 10 s on 4 vCPUs (AMD EPYC).", "Our DFT code, r²SCAN DFPT Γ-point phonons, permittivity and Born charges with their ground state (22 atoms, 50 k-points, further k-points of its own for the field's response): 35 s on 16 vCPUs (AMD EPYC).", "pydefect, finite-size charge corrections, 23 runs: 2 to 4 s each on 4 vCPUs, summing to 59 s.", "Its runs, timed or not, include those on the perfect crystal, and any on an element, but not those behind its hull of competing phases."]}}